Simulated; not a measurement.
{"formula": "Ba3InS4Cl", "space_group": "I4/mcm", "property": "relaxed structure and ground state", "method": {"name": "vdW-DF2", "program": "VASP 6.6.1", "in_general": "The crystal is relaxed with density functional theory in VASP, a plane-wave PAW code, using vdW-DF2, a nonlocal van der Waals functional, with spin. DFT starts from a learned potential's guess (PET-MAD or PET-OMat) where that lies near the starting structure, and from the starting structure too where the guess goes far. A few collinear magnetic orders are tried wherever a moment survives, and the relaxation keeps the starting symmetry unless such an order lowers it. All this is at 0 K, for perfectly ordered crystals, without zero-point energy, spin–orbit coupling or a Hubbard U. VASP gives the energies, forces and stresses, and our own optimiser moves the atoms and the cell, with the stress corrected for the finite cutoff."}, "values": {"volume_Å3_per_atom": 30.57, "density_g_per_cm3": 4.17, "formation_energy_eV_per_atom": -2.001, "band_gap_eV": 2.69, "least_direct_gap_eV": 2.69, "magnetic_order": "none"}, "structure": {"cell": {"a": 8.604, "c": 14.863}, "sites": [["Ba", "4a", 0, 0, 0.25], ["Ba", "8h", 0.156, 0.656, 0], ["In", "4b", 0, 0.5, 0.25], ["S", "16l", 0.1583, 0.6583, 0.3581], ["Cl", "4c", 0, 0, 0]], "relaxed_in": "vdW-DF2", "starting_structure": "a measured one from the Crystallography Open Database", "before_relaxation": {"space_group": "I4/mcm", "cell": {"a": 8.361, "c": 14.381}, "sites": [["Ba", "4a", 0, 0, 0.25], ["Ba", "8h", 0.1543, 0.6543, 0], ["In", "4b", 0, 0.5, 0.25], ["S", "16l", 0.1579, 0.6579, 0.3578], ["Cl", "4c", 0, 0, 0]]}}, "measured": ["Measured at an unlisted temperature: a = 8.361 Å and c = 14.381 Å (Pan et al., Journal of Solid State Chemistry, 2014; COD 1562238). The relaxed volume is 9.4% larger. In the measured cell, the relaxed fractional coordinates put every atom within 0.02 Å of its measured place."], "notes_on_the_results": {"notes": ["Relaxed Ba₃InS₄Cl: space group I4/mcm, 18 atoms in the primitive cell, 30.57 Å³ per atom, 4.17 g/cm³", "Neighbours: Ba1 has 8 S at 3.62 Å and 2 Cl at 3.72 Å. Ba2 has 6 S (2 at 3.09 and 4 at 3.43 Å) and 2 Cl at 3.25 Å. In has 4 S at 2.51 Å [InS₄ tetrahedron, angles 100 to 114°]. S has 1 In at 2.51 Å and 5 Ba (1 at 3.09, 2 at 3.43 and 2 at 3.62 Å). Cl has 6 Ba (4 at 3.25 and 2 at 3.72 Å). The shortest Ba–Ba distance is 3.80 Å.", "Formation energy: −2.001 eV per atom, from bcc Ba (space group Im-3m), tetragonal In (space group I4/mmm), orthorhombic S₈ (space group Fddd) and Cl₂ molecules.", "Magnetism: no moments survive from a start with parallel spins.", "Band gap (vdW-DF2): 2.69 eV, direct, at Γ."]}, "run_times": {"this_calculation": ["VASP, vdW-DF2 single point, 2 runs (18 atoms): 82 s (16 k-points, spin-polarised, light settings) and 89 s (36 k-points) on 32 vCPUs (AMD EPYC).", "The learned potential PET-OMat, finite-difference Hessian to precondition DFT's relaxation (18 atoms): 13 s on 4 vCPUs (AMD EPYC).", "VASP, vdW-DF2 relaxation (18 atoms, 16 k-points, 3 steps): 2.4 min on 32 vCPUs (Intel Xeon).", "VASP, vdW-DF2 single point with band energies (18 atoms, 16 k-points, bands at 58 k-points): 4.5 min on 32 vCPUs (AMD EPYC).", "Together these used 5.2 vCPU-hours."]}}